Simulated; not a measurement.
{"material": "amorphous B₆₀Si₄₀ at 2.282 g/cm³", "nominal_atomic_percent": {"B": 60.0, "Si": 40.0}, "how_its_cells_were_made": "Learned potentials (NEPs) cooled 6 melts of about 100 atoms (starting temperature 2100 to 2400 K) at 4.6 to 21 K/ps, at the stated density. Of several coolings of each, the amorphous one of lowest energy was annealed by the learned potential PET-MAD. The amorphous ones were 6 from NEP89. VASP, in r²SCAN+rVV10 without spin, then relaxed each glass's atoms at 0 K. Springs hindered gas molecules from forming while it was hot. The density is an input. So fast a quench leaves far more dangling bonds than a real film has, and the composition may really crystallise or unmix.", "cell": "Number 6 of 6. One cell's values scatter about the glass's.", "atoms_in_the_cell": {"B": 60, "Si": 40}, "structure": {"method": "A learned potential's quench, last relaxed in r²SCAN+rVV10 by our DFT code.", "cubic_cell_side_angstrom": 10.884, "positions_angstrom": {"B": [[6.75, 0.59, 8.33], [1.14, 0.47, 0.15], [0.86, 9.6, 5.8], [2.27, 8.57, 5.93], [0.07, 0.65, 2.87], [1.75, 6.83, 10.08], [1.91, 9.68, 8.41], [0.43, 10.54, 1.56], [0.39, 5.94, 3.2], [10.28, 2.79, 10.61], [5.99, 5.67, 0.81], [10.8, 1.22, 9.98], [6.25, 9.9, 8.89], [0.44, 4.83, 4.47], [0.26, 5.97, 10.44], [9.71, 6.55, 2.75], [1.53, 5.36, 7.2], [1.89, 3.68, 4.82], [1.32, 1.33, 1.74], [0.1, 5.51, 6.19], [1.75, 3.67, 7.84], [8.36, 1.14, 7.53], [0.29, 3.17, 4.16], [3.07, 6.52, 0.32], [7.03, 5.78, 7.79], [0.74, 2.2, 5.46], [0.54, 2.6, 7.17], [0.59, 10.27, 7.44], [0.12, 7.63, 3.42], [2.18, 8.14, 0.24], [2.91, 7.59, 1.82], [7.22, 4.45, 0.26], [3.03, 8.76, 7.47], [7.51, 6.2, 0.08], [7.08, 3.51, 9.59], [4.56, 5.93, 10.55], [0.12, 4.35, 7.61], [10.88, 3.2, 1.27], [1.74, 5.39, 5.5], [8.02, 5.06, 9.4], [0.09, 8.35, 4.97], [1.11, 2.24, 0.01], [1.8, 5.28, 10.86], [5.99, 7.03, 10.57], [2.17, 2.59, 6.44], [5.43, 4.87, 7.62], [4.31, 4.62, 9.24], [5.72, 9.54, 3.78], [2.67, 4.23, 6.36], [9.29, 1.27, 10.86], [9.37, 2.33, 1.4], [10.85, 2.33, 2.69], [1.76, 7.13, 3.17], [10.34, 10.71, 0.04], [6.98, 4.03, 7.88], [5.11, 4.47, 4.04], [7.32, 6.71, 9.28], [0.43, 7.6, 0.04], [5.47, 3.43, 8.6], [2.24, 10.14, 6.78]], "Si": [[10.88, 5.18, 1.34], [2.47, 10.02, 10.29], [7.64, 6.79, 6.02], [0.94, 8.61, 1.84], [2.96, 7.07, 4.86], [9.22, 0.21, 1.76], [9.86, 8.88, 10.37], [7.98, 8.59, 9.03], [5.01, 8.71, 7.61], [4.63, 0.14, 10.17], [3.35, 3.71, 3.39], [6.98, 3.65, 4.12], [5.27, 1.77, 1.0], [4.98, 1.48, 8.13], [7.69, 10.11, 7.18], [2.37, 3.67, 9.79], [9.92, 7.23, 6.28], [2.34, 5.45, 2.03], [7.24, 9.46, 2.11], [5.83, 5.95, 2.84], [4.48, 7.92, 3.16], [8.59, 7.45, 1.32], [4.46, 4.95, 5.87], [10.0, 4.57, 9.4], [10.49, 1.03, 8.02], [7.53, 3.07, 1.83], [5.26, 6.64, 8.65], [5.29, 3.84, 10.78], [7.9, 2.87, 6.38], [3.34, 1.56, 2.43], [1.9, 7.14, 8.12], [0.58, 0.33, 4.73], [6.41, 8.83, 5.64], [6.15, 9.12, 10.83], [10.06, 3.63, 5.89], [8.0, 5.87, 3.82], [3.41, 0.91, 6.4], [7.83, 1.66, 9.57], [4.37, 0.21, 4.17], [10.82, 8.49, 8.11]]}}, "density": {"method": "It's an input.", "g_per_cm3": 2.28}, "pressure": {"method": "The static pressure at that density, in r²SCAN+rVV10 by our DFT code.", "known_error": "It was within 1.5 GPa of VASP's in 19 films. It depends on the quench, and isn't a prediction of a deposited film's stress.", "gpa": -3.7}, "thermal_conductivity": {"method": "Calculated by the harmonic theory of Allen and Feldman, in r²SCAN+rVV10 without spin, by our plane-wave PAW DFT code. That relaxed the cell's atoms again at its volume, to 0.003 eV/Å, and found its force constants by perturbation theory, at 500 eV and the k-point (¼, ¼, ¼). They were interpolated to 4×4×4 wavevectors. The long-ranged forces of the Born charges are left out in this cell, where the filled and empty levels at that k-point, which may be a defect's, lie within 0.5 eV, and the levels there are smeared by 0.05 eV. A mode's diffusivity sums its couplings to the others by the heat flux, and we gave that sum's delta function a Gaussian's standard deviation of 1.5 meV, which is four spacings of the lower half of the modes. The modes have Bose–Einstein statistics, and the structure is frozen at every temperature. Anharmonicity, the long free paths of sound waves, any electrons' heat and a film's interfaces are left out.", "known_error": "It failed its check, and can read far too low. For 17 films of silicon nitride, silicon and carbon at room temperature, it gave a median 0.7 of the measured value, and 0.4 to 1.0 for eight in ten. It told them apart no better than one constant does. Hydrogenated silicon came out at a third of the measured value, and a bulk diamond-like carbon at under a tenth. Three carbon films read 0.8 to 1.5 at room temperature, and 0.4 to 0.9 at 100 K.", "cautions": ["Some of these results are doubtful; see the notes after them."], "at_300_k_w_per_m_k": 0.811, "along_x_y_and_z_at_300_k_w_per_m_k": [0.702, 0.828, 0.903], "by_temperature_w_per_m_k": {"100 K": 0.401, "150 K": 0.578, "200 K": 0.691, "250 K": 0.763, "300 K": 0.811, "400 K": 0.867, "500 K": 0.897, "600 K": 0.915}, "notes_on_the_results": {"cautions": ["In this cell, halving or doubling the Gaussian changes the value at 100 K by 17%."]}}, "run_times": ["r²SCAN+rVV10 relaxation, perturbation theory and Allen–Feldman sums in our DFT code (100 atoms): 451 s on 16 vCPUs (AMD EPYC)."]}